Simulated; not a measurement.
{"formula": "Zr5Zn4Al", "space_group": "P4/mmm", "property": "optical response and colour of a metal", "method": {"name": "r²SCAN", "program": "dft", "known_error": "In our tests on 21 metals, its reflectance near 633 nm missed the measured one by 4 percentage points in the median, but by 19 to 28 in copper, TiN and AuAl₂, and in an earlier test by 38 in VN."}, "notes": ["The spectrum is that of independent particles, without local fields or spin–orbit coupling. The free electrons' damping isn't calculated, but taken as 0.1 eV. The transitions between bands are smeared by 0.1 eV, and their lifetimes, which would smooth peaks and dips, are left out.", "A reflectance is a flat surface's at normal incidence, and the colour is that of its mirror reflection in daylight. They and ε are means over polarisations. The film is free-standing and has that mean ε, and the sunlight is AM1.5G. The sphere is far smaller than the wavelength, and a value for a range is a mean over photon energy. The dip is the lowest clear local minimum from 390 to 750 nm, and its place is only rough.", "The lowest plasmon is taken as the first energy at which ε₁ rises through zero with an ε₂ under 2, or under 5 if that zero is sharp. The strongest peak of energy loss can lie far higher. Over 8 eV ε₁ often grazes zero, so the plasmon can be many eV wide, and another zero could have counted. Its energy hasn't been tested against measurement."], "values": {"unscreened_plasma_energy_of_free_electrons_eV": 2.69, "least_unscreened_plasma_energy_over_polarisations_eV": 1.86, "polarisation_of_plasmon_and_onset": "across c", "lowest_plasmon_eV": 15.45, "interband_onset_eV": null, "reflectance_percent": {"450 nm": 54, "550 nm": 57, "633 nm": 54, "650 nm": 54}, "permittivity_at_633_nm": {"ε1": 7.0, "ε2": 26}, "dip_in_reflectance": {"wavelength_nm": 700, "reflectance_percent": 52}, "interband_ε2": {"0.5 eV": 49, "0.75 eV": 31, "1 eV": 28, "1.25 eV": 27, "1.5 eV": 28, "2 eV": 26, "3 eV": 16, "5 eV": 6.7}, "colour_CIELAB": {"L*": 80, "a*": -2, "b*": 2, "C*": 3}, "sunlight_absorbed_by_an_opaque_piece_percent": 45, "daylight_through_a_10_nm_film_percent": 18, "width_of_hyperbolic_range_eV": 0.0, "absorption_of_a_small_sphere_in_water_um2_per_um3": {"400 to 700 nm": 13, "700 to 1350 nm": 4.4}, "mean_interband_ε2_from_800_to_2500_nm": 31}, "structure": {"cell": {"a": 3.279, "c": 17.246}, "sites": [["Zr", "1a", 0, 0, 0], ["Zr", "2g", 0, 0, 0.1961], ["Zr", "2g", 0, 0, 0.3941], ["Zn", "2h", 0.5, 0.5, 0.0978], ["Zn", "2h", 0.5, 0.5, 0.2928], ["Al", "1d", 0.5, 0.5, 0.5]], "relaxed_in": "r²SCAN", "starting_structure": "a calculated one from the Alexandria database"}, "ground_state": {"method": "r²SCAN", "program": "dft", "energy_above_hull_meV_per_atom": 39, "magnetic_order": "none"}, "notes_on_the_results": {"notes": ["The free electrons' plasma energy is 2.69 eV (3.0 across c and 1.9 along c). The plasmon is given for light polarised across c, where the crystal conducts best. That polarisation's ε₁ first rises through zero at 0.65 eV, but with an ε₂ of 39 that is too damped to count as a plasmon. The lowest zero that is sharp, or has little loss, is the plasmon at 15.45 eV.", "Up to 8 eV, the mean ε₂ of the transitions between bands has a local peak of 9.6 at 7.6 eV. For light polarised across c, the ε₂ of the transitions between bands is already over 1 at 0.3 eV, the lowest energy that is looked at, so no onset is given. A clear window, in which it stays under 1 just above the plasmon, is looked for only where the plasmon lies under 5 eV.", "At 633 nm, depending on the polarisation, it reflects 52% across c and 59% along c, a contrast of 7 points.", "The absorption of a small sphere of it in water has no strong, clear peak between 0.5 and 5 eV, but rises to 73 μm² per μm³ by 5 eV. The sphere's plasmon needs ε₁ near −3.5 and a small ε₂.", "From 0.3 eV, the lowest energy that is looked at, to 0.64 eV, ε₁ is negative for one polarisation and positive for another, and that is the widest of several such stretches. But to count as hyperbolic it has to be larger in size than ε₂ in both, and no such range is 0.05 eV wide. Within that stretch it comes nearest at 0.34 eV, where ε is −23 + 64i across c and 25 + 73i along c."]}, "run_times": {"this_property": ["r²SCAN single point with independent-particle optics (10 atoms, 507 k-points, 138 bands, k·p interpolation between the k-points): 2.0 min on 4 vCPUs (AMD EPYC)."]}}